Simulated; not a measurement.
{"formula": "Ca3Mg2Zn7", "space_group": "R-3m", "property": "Bader charges", "method": {"name": "r²SCAN, with Bader's analysis of the density", "program": "our DFT code", "known_error": "In our tests on over 100 crystals, our DFT code's and VASP's mean charges of an element differed by 0.01 e in the median, and by about 0.3 e at most, in perchlorates, where our DFT code's match a calculation with all the electrons."}, "notes": ["Sites are numbered by element in the order of the structure's list, and are given only where an element's atoms differ by 0.05 e or more.", "A Bader charge is not an oxidation state: in a salt it's usually smaller, and in an alloy it also counts how the atoms share the space.", "Our own script averages the atoms' charges, and gives any maximum of the density on a bond between two like atoms of a non-metal or metalloid to those atoms.", "Electrons between the atoms, as in an electride, count as an atom's unless the density has a maximum there."], "structure": {"cell": {"a": 5.577, "c": 26.305}, "sites": [["Ca", "3a", 0, 0, 0], ["Ca", "6c", 0, 0, 0.1407], ["Mg", "6c", 0, 0, 0.3336], ["Zn", "3b", 0, 0, 0.5], ["Zn", "18h", 0.1645, 0.8355, 0.2473]], "relaxed_in": "r²SCAN", "starting_structure": "a calculated one from the Alexandria database"}, "values": {"mean_charges_e": {"Ca": 1.31, "Mg": 1.36, "Zn": -0.95}, "charges_of_unlike_sites_e": {"Zn1": -0.58, "Zn2": -1.01}, "mean_basin_volumes_Å3": {"Ca": 15.0, "Mg": 7.9, "Zn": 25.1}}, "ground_state": {"method": "r²SCAN", "program": "our DFT code", "energy_above_hull_meV_per_atom": 24, "magnetic_order": "none"}, "run_times": {"this_property": ["Our DFT code, r²SCAN single point with Bader charges (12 atoms, 392 k-points): 40 s on 4 vCPUs (Intel Xeon)."]}}